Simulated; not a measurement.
{"kind": "a ferroelectric domain wall in a random alloy", "material": "Hf₀.₇₅₀Ce₀.₂₅₀O₂", "phase": "the polar orthorhombic phase (Pca2₁), with its long axis a, its polar and spacer layers of oxygen stacked along b, and its polar axis c. Its non-polar parent is taken as the cubic fluorite", "condition": "on its own relaxed lattice", "wall": "180° wall on (010), with the tetragonal pattern reversed and the polar layers in register, which is locally Pbca", "domains": "B is A under the operation (a,b,−c) about a cation's site of the cubic fluorite. The tetragonal pattern is the oxygen columns' alternating shift along a.", "route": "As the wall moves, the threefold oxygens pass through the cations' plane, into the next tetrahedron along c. A layer that is half switched shears towards the monoclinic phase, and isn't counted as a form of this wall.", "method": "Plane-wave PAW DFT at 0 K, with no applied field and no zero-point energy, in the DFT code, whose builds are named with the runs below. The main method is r²SCAN+rVV10, on whose forces the structures were relaxed. The periodic cell has 168 sites and two walls, and is 36 Å long. It holds one random arrangement (number 1), with the guests spread evenly over the planes, and its lattice is the single domain's, relaxed in the host's shape. The wall's energy is the mean of four walls, from two cells in which the domains have changed places, so that the alloy's local preference for either domain cancels. One wall was then put at four places, 5.1 Å apart, which climbing elastic bands join. The learned potential PET-MAD proposed starts and steps. It relaxed 6 shaken copies of each single domain, 11 of each place of the wall and several starting paths for each band, and DFT tried the lowest. A copy of a single domain in which a row had reversed wasn't counted, though in a rich alloy one can be lower. The values in r²SCAN, PBEsol, LDA and HSE06 are single points on the main method's structures, stretched as each one's lattice of the pure host is, which tend to agree better than separate relaxations would. In a rich alloy the pure host's stretch leaves the other methods under stress. The DFT code's energies are on a shifted 2×2×1 k-mesh, at a cutoff of 540 eV (510 in HSE06). Its search for lower electronic states was on for each of those points, which were closed shells, without spin.", "numerical_checks": "One arrangement in a small cell is only a sample. Along one series of AlScN the wall's energy strayed from a smooth trend by up to about 20%. Barriers hold only for the cell that is named, since in AlN eight lone defects' effects on one changed by 100% of their mean size, on average, in a cell of twice the area.", "series": ["The 180° wall on (010), with the tetragonal pattern reversed and the polar layers in register, which is locally Pbca, moving so that the threefold oxygens pass through the cations' plane, into the next tetrahedron along c, in HfO₂ alloyed with Ce, in arrangement 1, changing the share of its Hf that is replaced", "The 180° wall on (010), with the tetragonal pattern reversed and the polar layers in register, which is locally Pbca, moving so that the threefold oxygens pass through the cations' plane, into the next tetrahedron along c, in HfO₂ with about 25% of its Hf replaced, in arrangement 1, changing the guests"], "lab_check": "No measured wall energy, barrier or binding energy was found for HfO₂ or ZrO₂, so these values are unchecked. Of the first twelve 180° walls calculated in Hf₀.₅Zr₀.₅O₂, the main method's lowest is the one that is locally Pbca, which is the one that has been imaged (PMC8814215). That is a weak test, since earlier calculations agree. A preprint's line scans find more La at two of HfO₂'s walls than in the domains (arXiv:2603.15041), and our mark, set beforehand, was that La paired with a vacancy binds by over 0.05 eV at more than half of the walls. It does so at four of the six that were calculated, one of them by only 0.07 eV, and the other two give no binding, since the vacancy hops. That too is weak, as it tests only a sign, and our rule for telling a hop was settled after those runs.", "wall_energy_mJ_per_m2": {"r²SCAN+rVV10": -17, "r²SCAN": -6, "PBEsol": -8, "LDA": -15, "HSE06": 6}, "mean_barrier_of_the_three_steps_in_both_directions_mJ_per_m2": {"r²SCAN+rVV10": 363, "r²SCAN": 369, "PBEsol": 352, "LDA": 377, "HSE06": 387}, "agreement": "The methods disagree on the sign of the wall's energy, and span 135% of the largest value. The methods agree on the sign of the mean barrier to one step of the wall, and span 9% of the largest value.", "frame": "The wall lies in the xy plane, with the domain A above it and B below, and a step moves it upwards, so that B grows. From the non-polar parent, A's cations are shifted against its anions towards +x, and B's towards −x, and at a 90° wall both towards +z as well. A row is a line of atoms along x.", "steps": [{"band": 1, "cations_beside_the_oxygens_that_move": {"Ce": 2, "Hf": 6}, "barrier_upwards_and_downwards_eV": {"r²SCAN+rVV10": [1.203, 1.305], "r²SCAN": [1.252, 1.331], "PBEsol": [1.189, 1.265], "LDA": [1.236, 1.321], "HSE06": [1.339, 1.399]}}, {"band": 2, "cations_beside_the_oxygens_that_move": {"Hf": 6, "Ce": 2}, "barrier_upwards_and_downwards_eV": {"r²SCAN+rVV10": [1.232, 1.138], "r²SCAN": [1.262, 1.181], "PBEsol": [1.196, 1.122], "LDA": [1.253, 1.175], "HSE06": [1.322, 1.254]}}, {"band": 3, "cations_beside_the_oxygens_that_move": {"Hf": 6, "Ce": 2}, "barrier_upwards_and_downwards_eV": {"r²SCAN+rVV10": [1.345, 1.24], "r²SCAN": [1.349, 1.251], "PBEsol": [1.28, 1.178], "LDA": [1.365, 1.249], "HSE06": [1.384, 1.301]}}], "in_r²SCAN+rVV10": {"lattice_Å": {"a": 5.308, "b": 5.129, "c": 5.17}, "shift_between_the_domains_as_a_share_of_the_pure_host's": 1.174, "wall's_area_in_the_cell_Å2": 54.9, "pure_host's_wall_energy_mJ_per_m2": -39, "bonds_and_charges": {"about": "An ion's neighbours are the counter-ions within 1.27 times the mean of its three shortest bonds.", "in_a_single_domain": {"O": {"least_and_most_Bader_charge": [-1.39, -1.2]}, "Hf": {"ions_by_number_of_neighbours": {"7": 42}, "shortest_mean_longest_bond_Å": [2.001, 2.156, 2.395], "least_and_most_Bader_charge": [2.71, 2.74]}, "Ce": {"ions_by_number_of_neighbours": {"7": 11, "8": 3}, "shortest_mean_longest_bond_Å": [2.102, 2.303, 2.795], "least_and_most_Bader_charge": [2.4, 2.42]}}, "within_2.9_Å_of_the_walls": {"O": {"least_and_most_Bader_charge": [-1.39, -1.22]}, "Hf": {"ions_by_number_of_neighbours": {"7": 14}, "shortest_mean_longest_bond_Å": [2.004, 2.152, 2.287], "least_and_most_Bader_charge": [2.71, 2.74]}, "Ce": {"ions_by_number_of_neighbours": {"7": 2}, "shortest_mean_longest_bond_Å": [2.089, 2.286, 2.384], "least_and_most_Bader_charge": [2.4, 2.41]}}}, "about_the_shift_between_the_domains": "It's the oxygens' travel on this route, which grows as the polar distortion weakens."}, "gap_on_the_k-mesh,_which_misses_Γ,_in_a_single_domain_and_with_the_walls_eV": {"r²SCAN+rVV10": [2.18, 2.14], "HSE06": [3.65, 3.61]}, "structure_in_r²SCAN+rVV10": {"about": "The atoms within 2.9 Å of the plane where the domains were joined, in Å.", "cell": [[5.17, 5.308, 0.0], [-5.17, 5.308, 0.0], [-0.232, 0.005, 35.843]], "atoms": ["O -0.726 1.909 -2.038", "O -3.352 6.185 -2.138", "O -0.464 4.557 -2.790", "O 2.241 3.415 -2.862", "O -0.649 7.186 -2.204", "O -3.206 0.704 -2.140", "O -5.629 4.658 -2.883", "O -3.189 3.319 -2.803", "Hf 0.071 0.203 -1.145", "Hf 2.717 2.492 -1.124", "Hf 0.130 5.510 -1.117", "Hf -2.521 2.432 -1.136", "O 1.377 1.409 0.276", "O -1.200 6.580 0.217", "O 1.359 3.929 -0.240", "O 3.957 4.048 -0.265", "O 1.373 6.687 0.237", "O -1.223 1.259 0.293", "O -3.809 3.935 -0.212", "O -1.234 4.043 -0.190", "Hf 0.004 2.829 1.126", "Hf -2.577 5.116 1.124", "Hf 0.086 8.192 1.148", "Hf 2.667 5.105 1.145", "O 0.442 1.920 2.896", "O -2.005 6.053 2.814", "O 0.938 4.418 2.179", "O 3.468 3.415 2.067", "O 0.752 7.300 2.837", "O -4.427 4.629 2.147", "O -1.810 3.433 2.220"]}, "run_times": ["r²SCAN+rVV10 relaxation of the unit cell, with starts or steps proposed by the learned potential PET-MAD, and its Berry phases (12 atoms): 73 s on 8 vCPUs (AMD EPYC).", "r²SCAN+rVV10 relaxations and elastic bands of a clean wall in the DFT code, with starts or steps proposed by the learned potential PET-MAD (84 atoms): 2,595 s on 8 vCPUs (AMD EPYC).", "r²SCAN+rVV10 single points, with a search for lower electronic states (84 atoms): 558 s on 8 vCPUs (AMD EPYC).", "r²SCAN+rVV10 relaxations of the alloy's two single domains, in the DFT code, with starts or steps proposed by the learned potential PET-MAD (168 atoms): 2,300 s on 16 vCPUs (Intel Xeon).", "r²SCAN+rVV10 relaxations of the alloy with the wall at one place, in the DFT code, with starts or steps proposed by the learned potential PET-MAD, 5 runs (168 atoms): 216 to 347 s each on 16 vCPUs (AMD EPYC, Intel Xeon).", "r²SCAN+rVV10 elastic bands of one step of the wall, in the DFT code, with starts or steps proposed by the learned potential PET-MAD, 3 runs (168 atoms): 1,584 to 3,219 s each on 16 vCPUs (AMD EPYC, Intel Xeon).", "r²SCAN+rVV10 single points, with a search for lower electronic states (168 atoms): 2,107 s on 16 vCPUs (AMD EPYC).", "r²SCAN relaxation of the unit cell, with starts or steps proposed by the learned potential PET-MAD, and its Berry phases (12 atoms): 61 s on 8 vCPUs (AMD EPYC).", "r²SCAN single points, with a search for lower electronic states (168 atoms): 2,404 s on 16 vCPUs (AMD EPYC).", "PBEsol relaxation of the unit cell, with starts or steps proposed by the learned potential PET-MAD, and its Berry phases (12 atoms): 63 s on 8 vCPUs (AMD EPYC).", "PBEsol single points, with a search for lower electronic states (168 atoms): 1,343 s on 16 vCPUs (AMD EPYC).", "LDA relaxation of the unit cell, with starts or steps proposed by the learned potential PET-MAD, and its Berry phases (12 atoms): 55 s on 8 vCPUs (AMD EPYC).", "LDA single points, with a search for lower electronic states (168 atoms): 2,622 s on 16 vCPUs (Intel Xeon).", "HSE06 relaxation of the unit cell, with starts or steps proposed by the learned potential PET-MAD (12 atoms): 63 s on 8 vCPUs (AMD EPYC).", "HSE06 single points, with a search for lower electronic states (168 atoms): 20,816 s on 16 vCPUs (Intel Xeon)."]}